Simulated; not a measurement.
{"formula": "WSi2O6", "space_group": "C2/c", "property": "vacancy", "of": {"defect": "O vacancy", "site": ["O", "8f", 0.1397, 0.2516, 0.2082], "charge": 0}, "method": {"name": "r²SCAN+U (U = 3 eV on W) supercell, relaxed in a fixed cell", "program": "dft", "known_error": ""}, "notes": ["It is in a ferromagnetic supercell of 108 atoms that repeats every 10.6 Å.", "With a U, the energy of elemental O has a shift that is fitted to measured formation enthalpies.", "In the compound the chemical potential of O is at most its element's, and wherever it is lower, the vacancy costs less by as much.", "Only the neutral defect was calculated, though in a crystal with a gap a charged one may cost less.", "An element's sites are numbered in the order in which the structure lists them.", "The values leave out spin–orbit coupling.", "The remaining notes are on the crystal's structure and ground state.", "The gap in r²SCAN+U may be too narrow, but a U on Mo or W can also open a gap in a crystal that is really a metal.", "The magnetic orders were compared without spin–orbit coupling, which is strong on W, and can change which is lowest.", "r²SCAN+U can choose the wrong magnetic order, or give one to a crystal that really has none."], "caution": "Some of these results are doubtful; see the notes after them.", "values": {"formation_energy_with_its_atom_put_in_its_element_eV": 5.42, "element_as": "O₂'s fitted energy", "change_of_net_moment_muB": 0.0}, "structure": {"cell": {"a": 9.724, "b": 9.093, "c": 5.373, "beta": 110.65}, "sites": [["W", "4e", 0, 0.1061, 0.25], ["Si", "8f", 0.1933, 0.4187, 0.2457], ["O", "8f", 0.1237, 0.0641, 0.6352], ["O", "8f", 0.1397, 0.2516, 0.2082], ["O", "8f", 0.1387, 0.4977, 0.4636]], "relaxed_in": "r²SCAN+U (U = 3 eV on W)", "starting_structure": "a calculated one from the Alexandria database"}, "ground_state": {"method": "r²SCAN+U", "program": "dft", "energy_above_hull_meV_per_atom": 84, "magnetic_order": "ferromagnetic", "kind_of_order_is_decided_in_this_method": false}, "notes_on_the_results": {"notes": ["Of the sites that DFT relaxed, the cheapest is O2.", "Relaxing moves the nearest atom, Si, by 0.35 Å inwards. The only distance that shortens by 0.4 Å or more, to under 3.6 Å, is Si–W, from 3.41 to 2.82 Å.", "The crystal's gap in r²SCAN+U is 1.92 eV, and the vacancy leaves no level deep in it, and no free electrons or holes. Its filled levels lie in the valence band or near it, so any electrons that it frees lie that low, which doesn't rule out a deep donor.", "Taken as a simple anion's, the vacancy frees two electrons. A U can hold them on single atoms, so relaxations were started with them on chosen atoms, and with none chosen. In the lowest, no single atom with a U takes up much of them. Every start ended in that state. Other placements may be lower.", "A learned potential (PET-OMat) gave DFT its first guesses, and found no other low minimum by pushing the atoms around this vacancy. Also relaxed: O3, 0.38 eV higher (its largest move is O's 0.44 Å and its shortest new contact is Si–Si at 2.50 Å); O1, 0.62 eV higher (its largest move is Si's 0.29 Å and its shortest new contact is Si–W at 2.79 Å).", "The remaining notes are on the crystal's structure and ground state.", "Started from a learned potential's guess instead, DFT relaxes the crystal into another form, with space group C2/c and 11.99 Å³ per atom, which is 10 meV per atom lower.", "Another structure of this formula, one from the Materials Project in space group C2/c too, with much the same sites but 3% smaller in volume, lies 10 meV per atom below the crystal.", "The magnetic order is undecided, since the lowest states are too close to rank with confidence.", "The gap depends on the order: in r²SCAN+U and on the same k-points, another state, with opposed spins and no net moment, has a gap that is 0.06 eV wider.", "A U works against bonds between atoms of Mo or W, and favours moments in their place. In this crystal, atoms of Mo or W have moments, and their polyhedra share edges or faces. Not all such neighbours really bond. But if these do, their moments, their couplings and the gap may be false, and a form with shorter bonds may be more stable. An oxide may also seem much more stable than it is: of 36 with such moments, the U lowered the energy above the hull in 28, and by over 100 meV per atom in 11."]}, "run_times": {"this_property": ["The learned potential PET-OMat, relaxations of a supercell with a vacancy (107 atoms, 3 defect positions): 2.8 min on 16 vCPUs (AMD EPYC).", "r²SCAN+U relaxation in a fixed cell, 10 runs (4 k-points, spin-polarised): from 68 s (107 atoms, 6 steps) to 4.2 min (107 atoms, 9 steps) on 16 vCPUs (AMD EPYC), summing to 20 min.", "r²SCAN+U single point, 2 runs (18 atoms, spin-polarised): 15 s (24 k-points) and 55 s (72 k-points) on 4 vCPUs (Intel Xeon).", "r²SCAN+U single point (107 atoms, 12 k-points, spin-polarised): 99 s on 16 vCPUs (AMD EPYC).", "Together these used 6.6 vCPU-hours.", "Its runs, timed or not, include those on the perfect crystal, but not any shared ones behind its element's energy."]}}